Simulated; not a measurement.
{"material": "amorphous Ge₂₉Sb₂₀Te₅₁", "family": "infrared chalcogenide glasses", "design": {"base": "Te", "second": "Ge", "second_percent": 29, "third": "Sb", "third_percent": 20, "fourth": null, "fourth_percent": 0}, "nominal_atomic_percent": {"Ge": 29.0, "Sb": 20.0, "Te": 51.0}, "method": "A learned potential (a NEP) cooled 6 melts of about 100 atoms (starting temperature 1200 K) at 0.7 to 6.3 K/ps, under 0.3 GPa, and another, PET-MAD, annealed them. r²SCAN+rVV10 then relaxed each glass's atoms and volume at 0 K. The melts were cooled under a load, which was chosen to bring six trial glasses near their measured densities. So fast a quench leaves more disorder than a real glass has, and the composition may really crystallise or unmix. The cells were relaxed in r²SCAN+rVV10 at one k-point, without spin, first by VASP and then more tightly by our DFT code, which moved a cell's atoms by up to 0.75 Å. The density, the neighbours, the spectrum and HSE06's levels are our DFT code's, of the cells as it left them. The moduli, the formation energy and any dielectric constant are VASP's, of the cells as VASP had left them. A cell counts as relaxed if no force is over 0.15 eV/Å. A learned potential proposes how the ions follow a strain or a field, and directions in which it slides are pinned. That can leave one cell's modulus a fifth too high. The moduli are Voigt's averages, an upper bound. Neighbours are counted within 0.4 Å of the sum of their covalent radii but not across four-membered rings, and their means are over the atoms. The mean bond length averages each kind of bond's median. The formation energy is from the elements' crystals and molecules, whose runs had their own cutoff and k-meshes, with no correction. The electrons' responses are plain r²SCAN's. The spectrum is our DFT code's, of independent electrons on a 2×2×2 mesh, with the empty bands raised by HSE06's shift. Tauc's line is fitted where α is 100,000 to 400,000 per cm. The index is at 1550 nm, from that spectrum alone. The index leaves out the defects' absorption, below the Tauc gap or under 0.25 eV in r²SCAN. A nearly gapless cell's index can be a fifth from the others'. The gap between a cell's HSE06 levels is left out where its gap at Γ in r²SCAN+rVV10 is under 0.25 eV, as such a cell may have a lower state with spin. In plain r²SCAN the mean gap of the cells whose HSE06 gaps are given is 0.49 eV at Γ, but 0.31 eV on the spectrum's mesh, so a gap at Γ can overstate a cell's band gap.", "check_against_measurements": {"summary": "Against measurements on chalcogenide films and glasses, this method's mean error, and its root-mean-square error in a change, were: density 3% low and 4% (32 cases, and 1 with no value); Young's modulus 14% low and 20% (32 cases); index 7% high and 11% (18 cases); dielectric constant κ 4% high and 24% (8 cases, and 2 with no value); Tauc gap 22% low and 29% (27 cases). Over amorphous materials of all sorts, they were 1% high and 2% for 50 bond lengths, and 1% high and 13% for 53 coordination numbers. Between like materials the Tauc gap did no better than predicting no change. There were too few cases to judge dielectric constant κ. No formation energy or thermal conductivity was compared. The check didn't have our DFT code's relaxation, spectra and levels, so the errors with those are untested.", "properties": {"density": {"bar": "met", "least_change_taken_as_resolved": "10%"}, "Young's modulus": {"bar": "missed, with an error in a change of 20%, against a bar of 13% and 44% for predicting no change", "least_change_taken_as_resolved": "22%"}, "refractive index": {"bar": "missed, with an error in a change of 11%, against a bar of 3.5% and 22% for predicting no change", "least_change_taken_as_resolved": "13%"}, "mean bond length": {"bar": "missed, with an error in a change of 2.7% among films, against a bar of 2% and 22% for predicting no change", "least_change_taken_as_resolved": "4%"}, "mean coordination number": {"bar": "missed, with an error in a change of 13% (15% among films), against a bar of 10% and 69% for predicting no change", "least_change_taken_as_resolved": "17%"}}, "failed": {"Tauc gap, between like materials": "an error in a change of 29%, against a bar of 9% and 24% for predicting no change"}}, "caution": "Some of these results are doubtful; see the notes after them.", "density_g_per_cm3": {"mean": 5.654, "standard_error": 0.032, "cells": 5}, "youngs_modulus_gpa": null, "refractive_index": {"mean": 4.778, "standard_error": 0.087, "cells": 5}, "tauc_gap_ev": {"mean": 0.586, "standard_error": 0.035, "cells": 5}, "mean_coordination": {"mean": 2.852, "standard_error": 0.014, "cells": 5}, "mean_bond_length_angstrom": {"mean": 2.759, "standard_error": 0.009, "cells": 5}, "formation_energy_ev_per_atom": {"mean": 0.048, "standard_error": 0.006, "cells": 5}, "reuss_lower_bound_on_youngs_modulus_gpa": null, "neighbours": {"Ge": {"Ge": {"number": 0.51, "median_distance_angstrom": 2.548}, "Sb": {"number": 0.359, "median_distance_angstrom": 2.72}, "Te": {"number": 2.614, "median_distance_angstrom": 2.707}}, "Sb": {"Ge": {"number": 0.52, "median_distance_angstrom": 2.72}, "Sb": {"number": 0.56, "median_distance_angstrom": 2.922}, "Te": {"number": 2.15, "median_distance_angstrom": 2.875}}, "Te": {"Ge": {"number": 1.486, "median_distance_angstrom": 2.707}, "Sb": {"number": 0.843, "median_distance_angstrom": 2.875}}}, "spectrum": {"note": "Near and below the gap it includes the defect states that so fast a quench leaves. There one cell's transition can dominate, and so coarse a mesh can exaggerate it. Points that those lowest transitions dominate are left out.", "photon_energy_ev": [0.1, 1.1, 1.6, 2.1, 2.6, 3.1, 3.6], "epsilon_2": [0.0, 8.674, 14.571, 18.231, 19.491, 18.423, 16.228]}, "each_cells_hse06_gap_between_levels_at_gamma_ev": [0.583, 0.79, 0.77, null, 0.757], "hse06_shift_of_the_spectrum_ev": 0.26, "each_cells_refractive_index": [4.72, 4.533, 4.972, 4.688, 4.972], "notes_on_the_results": {"why_null": "Values of youngs_modulus_gpa and reuss_lower_bound_on_youngs_modulus_gpa that aren't known to be sound are left out.", "remarks": ["2 of the 6 melts showed Bragg peaks at first, and ended amorphous only when cooled again, faster.", "1 of the 6 melts ended with crystallites or stacked layers, and is left out.", "Cell 1 gave no response to a field. As VASP had left it, its gap in r²SCAN is under 0.25 eV on the spectrum's finer mesh, which is too narrow for a finite field, and its response is left out.", "Cell 2 gave no response to a field. As VASP had left it, its gap in r²SCAN is under 0.25 eV, which is too narrow for a finite field.", "Cell 3 gave no response to a field. As VASP had left it, its Born charges missed their sum rule by over 0.1 e an atom, as a stalled run's can, and it is left out.", "HSE06's highest filled and lowest empty levels at Γ may be a defect's.", "HSE06's shift is how much further apart it puts the six levels on each side of the gap, on average, than r²SCAN does.", "Tauc's line is fitted to the cells' mean r²SCAN spectrum of independent electrons, raised by HSE06's shift, where α is 100,000 to 400,000 cm⁻¹.", "The cells that have a spectrum have a mean density of 5.654 g/cm³.", "These cells' mean spectrum absorbs at the index's wavelength (α is about 40,000 cm⁻¹), so that figure is the real part."]}, "run_times": ["melt and quench on a learned NEP in LAMMPS, and an anneal on PET-MAD-S 1.6, 6 runs (100 atoms): 747 to 1,086 s each on 4 vCPUs (Intel Xeon).", "r²SCAN+rVV10 relaxation in our DFT code, 5 runs (100 atoms): 93 to 225 s each on 8 vCPUs (AMD EPYC).", "r²SCAN optical spectrum and HSE06 levels in our DFT code, 5 runs (100 atoms): 112 to 137 s each on 16 vCPUs (AMD EPYC)."]}